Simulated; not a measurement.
{"formula": "GeSi", "space_group": "F-43m", "property": "a dopant's or impurity's charge states, levels and formation energy", "of": {"defect": "La on Ge's site"}, "series": ["Guests on Ge's site in GeSi (F-43m)", "La on Ge's site in different crystals"], "results": {"r²SCAN": {"method": {"name": "r²SCAN supercell at one k-point, searched from several starting structures in PBEsol, corrected for its size, and set against HSE06's band edges, with the energies of the states that are stable or nearly so from a larger supercell of 128 atoms at four k-points", "program": "VASP 6.6.1 for the supercells and the alignment of the band edges, and our DFT code for the host's permittivities, gap in HSE06 and competing phases, with our own scripts for the search, the relaxations and the size correction", "known_error": "As it's run here, 23 levels of single acceptors were 0.20 eV from measured ones on average, or 48% of their mean depth, and mostly too deep. It gave no value for 1 more, which may be the harder ones. The tests of the method as it's run here weren't blind: the calculation, and our rules for which values count, were refined after results on those cases had been seen, though nothing was fitted to them. With earlier builds and no larger supercell, a blind test missed our pass mark on 15 acceptors, whose depths were 0.20 eV from measured ones on average (75% of the mean depth), and mostly too large. Formation energies were checked only for 8 interstitial 3d metals in Si, and were 0.43 eV (16%) from measured ones on average, and mostly too low.", "formation_energies": "They are VASP's, all raised by 0.01 eV, which is our DFT code's difference from it on single points at a charge of −1, each with its own elements. That is because VASP's PAW files here are lighter."}, "values": {"host_band_gap_in_HSE06_eV": 1.09, "stable_charges": [1, 0, -1], "transition_levels": [{"charges": "+1/0", "above_valence_band_eV": 0.31, "below_conduction_band_eV": 0.78}, {"charges": "0/-1", "above_valence_band_eV": 0.48, "below_conduction_band_eV": 0.62}], "formation_energy_with_fermi_level_at_valence_band_top_eV": {"+1": 4.37, "0": 4.68, "-1": 5.16, "-2": 6.79}, "formation_energy_with_fermi_level_in_mid_gap_eV": 4.61, "growth_for_these_energies": {"favours_the_defect": "most", "chemical_potentials_from_elements_at_0_K_eV": {"La": -2.26, "Ge": 0.0}, "in_equilibrium_with": ["the phases into which the crystal would decompose, in its place", "elemental Ge", "solid La₆Ge₁₁ from the Materials Project"]}, "unpaired_electrons": {"+1": 0, "0": 1, "-1": 0}, "capture_of_a_carrier": {"check_of_the_relaxation_energy": {"method": "r²SCAN in VASP, on its own structures, corrected for each cell's size", "in_the_first_supercell_at_one_k_point_eV": 0.15, "in_128_atoms_with_four_k_points_eV": 0.18}, "charge_before": 0, "captures": "electron", "zero_phonon_line_eV": 0.62, "relaxation_energy_eV": 0.15, "mean_phonon_energy_meV": 23, "huang_rhys_factor": null, "classical_barrier_to_nonradiative_capture_eV": 0.38, "emission_peak_if_radiative_eV": 0.47, "emission_width_at_300_K_eV": 0.21}}, "bader_charges": {"method": "Bader's partition of r²SCAN's density in our DFT code, on VASP's structures and spins, in units of e. They are usually much smaller than formal charges.", "by_the_cell's_charge": {"+1": {"guest": 1.44, "atom_that_it_replaces": -0.34, "nearest_neighbours": [{"element": "Ge", "count": 3, "mean_charge": -0.44, "in_the_perfect_crystal": -0.34}, {"element": "Si", "count": 4, "mean_charge": 0.05, "in_the_perfect_crystal": 0.34}]}, "0": {"guest": 1.43, "atom_that_it_replaces": -0.34, "nearest_neighbours": [{"element": "Ge", "count": 2, "mean_charge": -0.5, "in_the_perfect_crystal": -0.34}, {"element": "Si", "count": 4, "mean_charge": 0.04, "in_the_perfect_crystal": 0.34}]}, "−1": {"guest": 1.43, "atom_that_it_replaces": -0.34, "nearest_neighbours": [{"element": "Ge", "count": 2, "mean_charge": -0.56, "in_the_perfect_crystal": -0.34}, {"element": "Si", "count": 4, "mean_charge": 0.03, "in_the_perfect_crystal": 0.34}]}}}, "second_code": {"method": "Our DFT code repeated the stable states in r²SCAN as single points on VASP's structures and spins, with its own PAW files and its own energies of the elements. It then searched each for a lower electronic state, with the spin free and the atoms held. The structures, the band edges, any change in a larger supercell and any hydrogen-like estimate are taken from the first calculation, so those aren't checked.", "levels_above_valence_band": {"(+1/0)": {"VASP_eV": 0.31, "dft_eV": 0.31, "difference_as_percent_of_the_gap": 0.0}, "(0/−1)": {"VASP_eV": 0.48, "dft_eV": 0.48, "difference_as_percent_of_the_gap": 0.0}}, "formation_energy_from_the_elements_in_mid_gap": {"VASP_eV": 2.33, "dft_eV": 2.35, "difference_as_percent": 0.7}, "search_by_charge": {"+1": "It found no state more than 0.05 eV lower.", "0": "It found no state more than 0.05 eV lower.", "−1": "It found no state more than 0.05 eV lower."}}, "g0w0": {"method": "Our DFT code ran G₀W₀ from r²SCAN, without spin–orbit coupling, on the host's own cell, with a k-mesh of 4×4×4, and on the defect's closed shells, with the supercell's 54 sites and one k-point. A closed shell's quasiparticle gives the level with the atoms held, and our own code corrects that for the cell's size, taking its charge as a point. VASP's energy of the relaxation that follows is added where an electron leaves, and subtracted where one arrives. A level that takes several electrons at once is the mean of its steps. These levels weren't converged in the cell's size or checked against measurements, and a d or f level can depend strongly on the functional from which G₀W₀ starts.", "host's_gap_eV": 1.18, "levels": {"(+1/0)": {"r²SCAN's_level_as_percent_of_HSE06's_gap": 28, "G₀W₀'s_level_above_its_valence_band_eV": 0.39, "as_percent_of_its_gap": 33, "steps": [{"from_charge": 1, "to_charge": 0, "G₀W₀'s_level_with_the_atoms_held_eV": 0.71, "r²SCAN's_relaxation_energy_eV": 0.11, "change_in_a_larger_supercell_eV": -0.21}]}, "(0/−1)": {"r²SCAN's_level_as_percent_of_HSE06's_gap": 44, "G₀W₀'s_level_above_its_valence_band_eV": 0.52, "as_percent_of_its_gap": 45, "steps": [{"from_charge": -1, "to_charge": 0, "G₀W₀'s_level_with_the_atoms_held_eV": 0.55, "r²SCAN's_relaxation_energy_eV": 0.25, "change_in_a_larger_supercell_eV": -0.28}]}}}}, "HSE06": {"method": {"name": "HSE06 supercell at one k-point, with the atoms relaxed from where r²SCAN left them after a search in PBEsol, and corrected for its size, with r²SCAN's changes of energy in a larger supercell of 128 atoms at four k-points", "program": "Our DFT code, after the semilocal runs in VASP 6.6.1, with our own scripts for the search, the relaxations and the size correction", "known_error": "As it's run here, 22 levels of single acceptors were 0.12 eV from measured ones on average, or 29% of their mean depth. It gave no value for 2 more, which may be the harder ones. The tests of the method as it's run here weren't blind: the calculation, and our rules for which values count, were refined after results on those cases had been seen, though nothing was fitted to them."}, "values": {"host_band_gap_eV": 1.09, "stable_charges": [1, 0, -1], "transition_levels": [{"charges": "+1/0", "above_valence_band_eV": 0.31, "below_conduction_band_eV": 0.79}, {"charges": "0/-1", "above_valence_band_eV": 0.42, "below_conduction_band_eV": 0.67}]}}, "DD-RSH-CAM": {"method": {"name": "DD-RSH-CAM supercell at one k-point, with the atoms relaxed from where r²SCAN left them after a search in PBEsol, and corrected for its size, with r²SCAN's changes of energy in a larger supercell of 128 atoms at four k-points", "program": "Our DFT code, after the semilocal runs in VASP 6.6.1, with our own scripts for the search, the relaxations and the size correction", "known_error": "As it's run here, 20 levels of single acceptors were 0.53 eV from measured ones on average, or 122% of their mean depth, and mostly too deep. We count that as a miss. It gave no value for 4 more, which may be the harder ones. The tests of the method as it's run here weren't blind: the calculation, and our rules for which values count, were refined after results on those cases had been seen, though nothing was fitted to them."}, "values": {"host_band_gap_eV": 1.01, "stable_charges": [1, 0, -1], "transition_levels": [{"charges": "+1/0", "above_valence_band_eV": 0.29, "below_conduction_band_eV": 0.72}, {"charges": "0/-1", "above_valence_band_eV": 0.4, "below_conduction_band_eV": 0.61}]}}}, "formation_energy_from_the_elements_in_mid_gap": {"about": "The guest comes from its element at 0 K, and any atom that it replaces returns to its own, so no compound limits their chemical potentials. The Fermi level is in the middle of HSE06's gap, and each method has its own lowest charge there. The elements have r²SCAN's structures and magnetic orders in each method, but for weak moments and moves worth under 0.05 eV, and any change that r²SCAN found in a larger supercell is added in each. Unless it's noted otherwise, the r²SCAN and rev-vdW-DF2 values are VASP's, shifted by our DFT code's difference from it on single points in r²SCAN. The HSE06 value comes from the same code and supercells as its levels, with no dispersion forces. The rev-vdW-DF2 value comes from single points in VASP on r²SCAN's structures and spins, at each charge within 0.5 eV of the lowest in r²SCAN. HSE06's and rev-vdW-DF2's formation energies haven't been checked against measurements. HSE06's value rests on elemental La, and a hybrid is poorly suited to a metal with partly filled d bands.", "r²SCAN": {"program": "VASP, shifted towards our DFT code", "charge": -1, "energy_eV": 2.35}, "HSE06": {"program": "our DFT code", "charge": -1, "energy_eV": 2.37, "by_charge_with_fermi_level_at_valence_band_top_eV": {"+1": 2.19, "0": 2.5, "−1": 2.92}}, "rev-vdW-DF2": {"program": "VASP, shifted towards our DFT code", "charge": -1, "energy_eV": 1.94}, "agreement": {"on_the_sign": "they agree", "spread_eV": 0.43, "spread_as_percent_of_the_mean_size": 19}}, "explaining_quantities": {"about": "These are for the first supercell, and the charges that came out stable, except those whose energy is only an estimate. Each functional relaxes from the last one's structure, and stops once it's predicted to gain under 8 meV more (16 in r²SCAN, after its first step), so distances may be a few hundredths of an Å off its own minimum, or still the last one's. One k-point can split bonds that should be equal, by as much as 6% for a soft centre in a narrow gap, and so a splitting of that size doesn't show a real distortion. A guest's move off its site may be false too. Orbitals are Kohn–Sham ones at the supercell's one k-point, which misses the band edges, and count from that functional's own valence-band top with no correction for the cell's charge, so they aren't transition levels. The nearest atoms needn't all be bonded.", "host_band_edges_on_r²SCAN's_structure_with_the_mean_potentials_aligned": {"r²SCAN": {"valence_band_top_eV": 0.0, "conduction_band_bottom_eV": 0.78}, "HSE06": {"valence_band_top_eV": -0.21, "conduction_band_bottom_eV": 0.89}}, "host_static_permittivity_in_r²SCAN_principal_values": [13.0, 13.0, 13.0], "r²SCAN": {"moments_and_shares": "within VASP's atomic spheres", "nearest_atoms_of_the_replaced_atom_Å": {"Si": [2.4, 2.4, 2.41, 2.4]}, "by_charge": {"+1": {"nearest_atoms_Å": {"Si": [2.79, 2.88, 2.97, 2.98, 3.46], "Ge": [3.22, 3.25, 3.38, 3.41]}, "guest_off_its_site_Å": 1.22, "largest_move_of_a_host_atom_Å": 1.21, "the_cell's_moment_μB": 0, "highest_filled_orbital": {"eV": -0.35, "percent_on_the_guest": 2}, "lowest_empty_orbital": {"eV": 0.53, "percent_on_the_guest": 13}}, "0": {"nearest_atoms_Å": {"Si": [2.79, 2.93, 2.95, 2.96], "Ge": [3.2, 3.22, 3.49]}, "guest_off_its_site_Å": 1.18, "largest_move_of_a_host_atom_Å": 1.38, "the_cell's_moment_μB": 1, "moment_on_the_guest_μB": 0.07, "highest_filled_orbital": {"eV": 0.26, "percent_on_the_guest": 12}, "lowest_empty_orbital": {"eV": 0.59, "percent_on_the_guest": 13}}, "-1": {"nearest_atoms_Å": {"Si": [2.78, 2.9, 2.96, 3.0], "Ge": [3.1, 3.25, 3.42]}, "guest_off_its_site_Å": 1.16, "largest_move_of_a_host_atom_Å": 1.58, "the_cell's_moment_μB": 0, "highest_filled_orbital": {"eV": 0.2, "percent_on_the_guest": 11}, "lowest_empty_orbital": {"eV": 1.1, "percent_on_the_guest": 18}}}}, "HSE06": {"moments_and_shares": "Hirshfeld's and Voronoi's, in our DFT code", "nearest_atoms_of_the_replaced_atom_Å": {"Si": [2.4, 2.4, 2.41, 2.4]}, "by_charge": {"+1": {"nearest_atoms_Å": {"Si": [2.78, 2.88, 2.99, 3.0, 3.43, 3.47], "Ge": [3.22, 3.25, 3.36, 3.39]}, "guest_off_its_site_Å": 1.23, "largest_move_of_a_host_atom_Å": 1.2, "the_cell's_moment_μB": 0, "highest_filled_orbital": {"eV": -0.4, "percent_on_the_guest": 4}, "lowest_empty_orbital": {"eV": 0.91, "percent_on_the_guest": 7}}, "0": {"nearest_atoms_Å": {"Si": [2.79, 2.91, 2.98, 2.98], "Ge": [3.2, 3.21, 3.47, 3.47]}, "guest_off_its_site_Å": 1.2, "largest_move_of_a_host_atom_Å": 1.37, "the_cell's_moment_μB": 1, "moment_on_the_guest_μB": 0.09, "highest_filled_orbital": {"eV": 0.33, "percent_on_the_guest": 7}, "lowest_empty_orbital": {"eV": 0.92, "percent_on_the_guest": 7}}, "-1": {"nearest_atoms_Å": {"Si": [2.79, 2.91, 2.97, 2.98], "Ge": [3.09, 3.23, 3.41]}, "guest_off_its_site_Å": 1.18, "largest_move_of_a_host_atom_Å": 1.57, "the_cell's_moment_μB": 0, "highest_filled_orbital": {"eV": 0.22, "percent_on_the_guest": 6}, "lowest_empty_orbital": {"eV": 1.46, "percent_on_the_guest": 11}}}}, "DD-RSH-CAM": {"moments_and_shares": "Hirshfeld's and Voronoi's, in our DFT code", "nearest_atoms_of_the_replaced_atom_Å": {"Si": [2.4, 2.4, 2.41, 2.4]}, "by_charge": {"+1": {"nearest_atoms_Å": {"Si": [2.79, 2.88, 2.99, 3.0, 3.41, 3.44], "Ge": [3.21, 3.24, 3.35, 3.38]}, "guest_off_its_site_Å": 1.25, "largest_move_of_a_host_atom_Å": 1.21, "the_cell's_moment_μB": 0, "highest_filled_orbital": {"eV": -0.38, "percent_on_the_guest": 2}, "lowest_empty_orbital": {"eV": 0.89, "percent_on_the_guest": 7}}, "0": {"nearest_atoms_Å": {"Si": [2.8, 2.91, 2.97, 2.98], "Ge": [3.19, 3.2, 3.45, 3.46]}, "guest_off_its_site_Å": 1.23, "largest_move_of_a_host_atom_Å": 1.37, "the_cell's_moment_μB": 1, "moment_on_the_guest_μB": 0.09, "highest_filled_orbital": {"eV": 0.32, "percent_on_the_guest": 7}, "lowest_empty_orbital": {"eV": 0.9, "percent_on_the_guest": 7}}, "-1": {"nearest_atoms_Å": {"Si": [2.79, 2.91, 2.98, 2.98], "Ge": [3.08, 3.21, 3.41]}, "guest_off_its_site_Å": 1.2, "largest_move_of_a_host_atom_Å": 1.58, "the_cell's_moment_μB": 0, "highest_filled_orbital": {"eV": 0.2, "percent_on_the_guest": 6}, "lowest_empty_orbital": {"eV": 1.38, "percent_on_the_guest": 10}}}}}, "structure": {"host": {"relaxed_in": "r²SCAN", "relaxed_by": "our DFT code", "cell": {"a": 5.547}, "sites": [["Ge", "4a", 0, 0, 0], ["Si", "4c", 0.25, 0.25, 0.25]], "starting_structure": "a calculated one from the Materials Project"}, "defect_in_r²SCAN": {"supercell_vectors_Å": [[-8.32, 0.0, 8.32], [0.0, 8.32, 8.32], [-8.32, 8.32, 0.0]], "the_16_nearest_atoms_from_the_guest_by_charge_Å": {"+1": [["Si", 1.99, -0.24, -1.94], ["Si", -1.95, -0.69, 2.0], ["Si", -0.99, 2.46, -1.34], ["Si", 1.38, 2.43, 1.04], ["Ge", -2.74, -1.68, -0.12], ["Ge", 0.17, -1.66, 2.79], ["Ge", 0.24, -1.57, -2.98], ["Ge", 3.03, -1.56, -0.19], ["Si", -1.14, -2.9, -1.5], ["Si", 1.55, -2.9, 1.2], ["Ge", -2.53, 1.51, 2.57], ["Ge", -2.5, 1.27, -2.86], ["Ge", 2.92, 1.26, 2.55], ["Si", -3.94, -0.15, -1.55], ["Si", 1.6, -0.15, 4.0], ["Ge", 0.2, -4.36, -0.15]], "0": [["Si", 1.97, -0.28, -1.96], ["Si", -1.94, -0.97, 1.96], ["Si", -0.95, 2.4, -1.43], ["Si", 1.45, 2.39, 0.97], ["Ge", -2.65, -1.78, -0.25], ["Ge", 0.27, -1.77, 2.67], ["Ge", 0.3, -1.64, -3.06], ["Ge", 3.08, -1.64, -0.28], ["Si", -1.08, -3.01, -1.63], ["Si", 1.64, -3.01, 1.11], ["Ge", -2.39, 1.32, 2.41], ["Ge", -2.44, 1.19, -2.95], ["Ge", 2.98, 1.19, 2.46], ["Si", -3.88, -0.24, -1.64], ["Si", 1.66, -0.24, 3.9], ["Ge", 0.27, -4.44, -0.25]], "-1": [["Si", -2.14, -0.29, 1.75], ["Si", 0.69, 2.41, 1.46], ["Si", -1.7, 2.23, -0.97], ["Si", 1.71, -1.31, -2.09], ["Ge", 2.38, -1.98, 0.21], ["Ge", -0.62, -1.85, -2.59], ["Ge", 2.15, 1.07, -2.43], ["Ge", -0.61, -1.75, 2.98], ["Si", 0.82, -3.17, 1.61], ["Ge", 2.16, 1.08, 2.91], ["Ge", -3.35, -1.74, 0.27], ["Si", -1.98, -3.14, -1.1], ["Si", 3.58, -0.38, 1.59], ["Ge", -3.26, 1.07, -2.49], ["Si", -1.96, -0.36, -3.92], ["Ge", 2.2, 3.8, 0.26]]}}}, "notes": {"on all the methods": ["Charges from +1 to −2 were calculated, in a supercell of 54 atoms whose images lie 11.8 Å apart. There, at one mean-value k-point, away from Γ, VASP relaxed 56 defect structures with PBEsol, and then, with r²SCAN, the best at each charge that the defect held. A relaxation stops, often at its first step in the second functional, once it is predicted to gain under 4 meV more in the first or 8 meV in the second (16 after its first step), and that gain is counted. One that runs out of steps may have up to 50 meV left. The size correction (after Kumagai and Oba) uses a static permittivity of 13.0. Of the structures in PBEsol, 36 began from random distortions, at charges of +1, 0 and −1. Where PBEsol left other forms near the best there, the lowest few were relaxed in r²SCAN too. Last, five in PBEsol began from the best structure of a nearby charge. That stage found no clearly lower state that is counted. Since the first supercell's size can decide between close structures, four more of them, at charges of 0 and −1, were relaxed in r²SCAN in a larger one too. No clearly lower state came of that.", "At a charge of +1, 0 and −1 the larger supercell changed the energy by far more than is usual, so the two cells may have relaxed to different structures, and the energies and levels there are less sure. The capture's numbers may then be far off, since its energy includes that change, and its relaxation is the first cell's.", "Only the nearest neighbours are listed, so longer bonds may be left out.", "Every value leaves out spin–orbit coupling, which in r²SCAN narrows the host's gap by 0.06 eV (7%).", "The host was relaxed with its symmetry kept. On a coarser k-mesh that both codes took, VASP's gap with the supercell's PAW files differs from our DFT code's in HSE06 by +0.009 eV (+0.9%), and in DD-RSH-CAM by +0.058 eV (+5.8%). The conduction-band bottom is set by our DFT code's gap, so depths below it from VASP's cells would change by as much against VASP's own.", "DD-RSH-CAM's share of exact exchange comes from the electronic permittivity in r²SCAN, and wasn't made self-consistent. Fitted to the screening in the random-phase approximation on r²SCAN's bands, its inverse range is 1.22 Å⁻¹.", "The search can still miss a lower structure. In 91 settled defects of a random sample, twelve further random starting structures at each charge that they held lowered the least energy at some Fermi level by over 0.1 eV in 11, in r²SCAN's first supercell. The median of those falls was 0.4 eV (17% of the gap), and the largest 1.9 eV. Counting unstable charges too, 27 of 424 states fell by over 0.1 eV. This record's values include no such further random structures.", "To scale any error here, 0.1 eV is 9.1% of this crystal's gap in HSE06. The tests and other runs of ours that the methods' notes cite mostly used earlier builds of the programs."], "on r²SCAN": ["Aligned by the mean electrostatic potential, HSE06's valence-band top lies 0.21 eV below r²SCAN's, and its conduction-band bottom 0.11 eV above r²SCAN's, whose gap is 0.78 eV with the supercell's settings. Unless it is said below, a deep level stays put while those edges move, so its depth changes by that edge's shift.", "With r²SCAN, VASP also relaxed the states that are stable or nearly so in a larger supercell, of 128 atoms whose images lie 15.7 Å apart, and corrected them likewise. That changed their energies by +1.03 eV at +1, +0.82 eV at 0 and +0.54 eV at −1. In that cell they and the perfect crystal were last relaxed with four k-points in place of one, which by itself changed their energies by up to 0.44 eV. The results include those changes, while the structures and the relaxation that follows a capture are the first cell's. Any other charge takes the change of the nearest one that was repeated. Counting from the valence-band top, the first cell alone gave (+1/0) at 0.52 eV; (0/−1) at 0.75 eV. A still larger cell might move (+1/0), (0/−1) and the formation energy by up to as much again, either way.", "At a charge of −1, it has 4 Si at 2.78 to 3.00 Å and 2 Ge at 3.10 to 3.25 Å, where Ge had 4 Si at 2.40 Å, and lies 1.2 Å off the site, and one Si atom has moved 1.6 Å away from the defect's site. At a charge of 0, with one unpaired electron and 60% of the atoms' spin on two Si, one La and two Ge, it has 4 Si at 2.79 to 2.96 Å and 2 Ge at 3.21 Å, where Ge had 4 Si at 2.40 Å, and lies 1.2 Å off the site, and one Si atom has moved 1.4 Å away from the defect's site. At a charge of +1, it has 4 Si at 2.79 to 2.98 Å and 3 Ge at 3.22 to 3.38 Å, where Ge had 4 Si at 2.40 Å, and lies 1.2 Å off the site, and one Si atom has moved 1.2 Å away from the defect's site.", "These energies put the crystal 14 meV per atom above its competing phases of other formulas, which is within the functional's error, so it is taken as level with them, which narrows the chemical potentials' range or fixes them.", "At a charge of 0 the defect can capture an electron from the conduction-band bottom, which frees 0.62 eV. The atoms then move, by 4.9 amu^½ Å in mass-weighted distance, and give 0.15 eV to phonons, so the emission peaks at 0.47 eV. By the forces that set off that motion, the phonons' mean energy is 23 meV. That makes the band 0.14 eV wide at half its height in the cold, and 0.21 eV at 300 K. The two states' parabolas cross 0.38 eV up, which is the classical barrier to capture without light. Any error in HSE06's gap passes into these energies. Stiff modes rule the phonons' mean energy, and far softer ones the atoms' motion, so that Huang–Rhys factor can't be trusted. In our tests of an earlier version of this method in GaN, emission peaks were 0.15 to 0.9 eV too low, or 4 to 26% of its gap.", "Where La has a partly filled d or f shell, its levels are less sure, since r²SCAN misplaces such a shell.", "The supercell's shape and volume were held, and the strain around this La reaches its images, so the formation energies may be too high or too low.", "At a charge of −2, where it isn't stable, the last carriers may be the band's own, which only so small a cell holds near the defect. The charge 0 is stable by only 0.08 eV, which is within this method's error, so it may not be stable at all.", "The chemical potentials rest on energies at 0 K in r²SCAN, by our DFT code, of the elements, the host and any competing phases, each relaxed within its symmetry and searched for lower magnetic states in small cells. Those phases were picked from lists of known and predicted crystals by earlier calculations and learned potentials' estimates, so one may have been missed. Unmeasured cells that seem to be only the host with a little of the guest weren't counted.", "The potentials depend on a compound of which our lists have no measured structure. If it isn't really so stable, the defect would usually cost less."], "on HSE06": ["Our DFT code then relaxed the perfect cell and four of the defect's structures in HSE06, on the same lattice. The perfect cell's atoms hardly moved. The valence-band top is the perfect cell's highest level, moved by HSE06's step from its k-point to the true top, and the gap of 1.1 eV is HSE06's by our DFT code.", "At each structure's end our DFT code searched for a lower electronic state, with the net spin free. The atoms were held in that search, so it can miss a state that is lower only once they have moved. For the states that count it found none more than 0.03 eV lower.", "With r²SCAN, VASP also relaxed the states that are stable or nearly so in a larger supercell, of 128 atoms whose images lie 15.7 Å apart, and corrected them likewise. That changed their energies by +1.03 eV at +1, +0.82 eV at 0 and +0.54 eV at −1. In that cell they and the perfect crystal were last relaxed with four k-points in place of one, which by itself changed their energies by up to 0.44 eV. HSE06 wasn't run in that cell, and its energies at those charges are given the same changes. A still larger cell might move a level by up to as much again, either way. Any other charge takes the change of the nearest one that was repeated.", "As the Fermi level rises through the gap, the defect's charge goes from +1 to 0, then −1. (+1/0) lies 0.31 eV above the valence-band top and 0.79 eV below the conduction-band bottom. (0/−1) lies 0.42 eV above the valence-band top and 0.67 eV below the conduction-band bottom.", "Counting from the valence-band top, the study from r²SCAN's energies, in the same gap, has (+1/0) at 0.31 eV; (0/−1) at 0.48 eV.", "At a charge of −1, it has 4 Si at 2.79 to 2.98 Å and 2 Ge at 3.09 to 3.23 Å, where Ge had 4 Si at 2.40 Å, and lies 1.2 Å off the site, and one Si atom has moved 1.6 Å away from the defect's site. At a charge of 0, with one unpaired electron and 50% of the atoms' spin on two Si, one La and two Ge, it has 4 Si at 2.79 to 2.98 Å and 2 Ge at 3.20 Å, where Ge had 4 Si at 2.40 Å, and lies 1.2 Å off the site, and one Si atom has moved 1.4 Å away from the defect's site. At a charge of +1, it has 4 Si at 2.78 to 3.00 Å and 4 Ge at 3.22 to 3.39 Å, where Ge had 4 Si at 2.40 Å, and lies 1.2 Å off the site, and one Si atom has moved 1.2 Å away from the defect's site.", "The defect's own relaxation in HSE06 gained 0.01 eV at +1, 0.01 eV at 0, 0.01 eV at −1 and 0.02 eV at −2.", "At a charge of 0 the defect can capture an electron from the conduction-band bottom, which frees 0.67 eV. The atoms then move, by 5.0 amu^½ Å in mass-weighted distance, and give 0.20 eV to phonons, so the emission peaks at 0.47 eV. By the forces that set off that motion, the phonons' mean energy is 23 meV, and so the Huang–Rhys factor is 8.7. That makes the band 0.16 eV wide at half its height in the cold, and 0.25 eV at 300 K. The two states' parabolas cross 0.27 eV up, which is the classical barrier to capture without light. Any error in HSE06's gap passes into these energies. Stiff modes rule the phonons' mean energy, so the Huang–Rhys factor is a lower bound. This hybrid's light, as it's calculated here, wasn't checked against measurement.", "Where La has a partly filled d or f shell, its levels are less sure, since its starting structures and spins come from semilocal functionals, and a hybrid too can misplace such a shell.", "The charge 0 is stable by only 0.05 eV, which is within this method's error, so it may not be stable at all."], "on DD-RSH-CAM": ["Our DFT code then relaxed the perfect cell and four of the defect's structures in DD-RSH-CAM, on the same lattice. The perfect cell's atoms hardly moved. The valence-band top is the perfect cell's highest level, moved by DD-RSH-CAM's step from its k-point to the true top, and the gap of 1.0 eV is DD-RSH-CAM's by our DFT code. DD-RSH-CAM's share of exact exchange falls from 100% at short range to 8% at long range, which is the inverse of the crystal's electronic permittivity, and is half way between at 0.4 Å.", "At each structure's end our DFT code searched for a lower electronic state, with the net spin free. The atoms were held in that search, so it can miss a state that is lower only once they have moved. For the states that count it found none more than 0.03 eV lower.", "With r²SCAN, VASP also relaxed the states that are stable or nearly so in a larger supercell, of 128 atoms whose images lie 15.7 Å apart, and corrected them likewise. That changed their energies by +1.03 eV at +1, +0.82 eV at 0 and +0.54 eV at −1. In that cell they and the perfect crystal were last relaxed with four k-points in place of one, which by itself changed their energies by up to 0.44 eV. DD-RSH-CAM wasn't run in that cell, and its energies at those charges are given the same changes. A still larger cell might move a level by up to as much again, either way. Any other charge takes the change of the nearest one that was repeated.", "As the Fermi level rises through the gap, the defect's charge goes from +1 to 0, then −1. (+1/0) lies 0.29 eV above the valence-band top and 0.72 eV below the conduction-band bottom. (0/−1) lies 0.40 eV above the valence-band top and 0.61 eV below the conduction-band bottom.", "Counting from the valence-band top, the study from r²SCAN's energies, in HSE06's gap of 1.1 eV, has (+1/0) at 0.31 eV; (0/−1) at 0.48 eV. That puts (+1/0) 0.78 eV and (0/−1) 0.62 eV below HSE06's conduction-band bottom.", "At a charge of −1, it has 4 Si at 2.79 to 2.98 Å and 2 Ge at 3.08 to 3.21 Å, where Ge had 4 Si at 2.40 Å, and lies 1.2 Å off the site, and one Si atom has moved 1.6 Å away from the defect's site. At a charge of 0, with one unpaired electron and 48% of the atoms' spin on two Si, one La and two Ge, it has 4 Si at 2.80 to 2.98 Å and 2 Ge at 3.19 Å, where Ge had 4 Si at 2.40 Å, and lies 1.2 Å off the site, and one Si atom has moved 1.4 Å away from the defect's site. At a charge of +1, it has 4 Si at 2.79 to 3.00 Å and 4 Ge at 3.21 to 3.38 Å, where Ge had 4 Si at 2.40 Å, and lies 1.3 Å off the site, and one Si atom has moved 1.2 Å away from the defect's site.", "The defect's own relaxation in DD-RSH-CAM gained 0.02 eV at +1, 0.02 eV at 0, 0.02 eV at −1 and 0.02 eV at −2.", "At a charge of 0 the defect can capture an electron from the conduction-band bottom, which frees 0.61 eV. The atoms then move, by 5.0 amu^½ Å in mass-weighted distance, and give 0.19 eV to phonons, so the emission peaks at 0.42 eV. By the forces that set off that motion, the phonons' mean energy is 23 meV, and so the Huang–Rhys factor is 8.3. That makes the band 0.16 eV wide at half its height in the cold, and 0.24 eV at 300 K. The two states' parabolas cross 0.23 eV up, which is the classical barrier to capture without light. Any error in DD-RSH-CAM's gap passes into these energies. Stiff modes rule the phonons' mean energy, so the Huang–Rhys factor is a lower bound. This hybrid's light, as it's calculated here, wasn't checked against measurement.", "Where La has a partly filled d or f shell, its levels are less sure, since its starting structures and spins come from semilocal functionals, and a hybrid too can misplace such a shell.", "The charge 0 is stable by only 0.06 eV, which is within this method's error, so it may not be stable at all."]}, "run_times": ["HSE06 single point, with a search for lower states, in our DFT code (54 atoms): 113 s on 8 vCPUs (AMD EPYC).", "HSE06 relaxation, with a search for lower states, in our DFT code, 2 runs (54 atoms): 66 to 470 s each on 8 vCPUs (AMD EPYC, Intel Xeon).", "HSE06 band edges of the host in our DFT code (2 atoms): 5 s on 16 vCPUs (AMD EPYC).", "HSE06 relaxation, with a search for lower states, in our DFT code, 4 runs (54 atoms): 18 to 30 s each on one H200.", "DD-RSH-CAM single point, with a search for lower states, in our DFT code (54 atoms): 104 s on 8 vCPUs (AMD EPYC).", "DD-RSH-CAM relaxation, with a search for lower states, in our DFT code, 2 runs (54 atoms): 64 to 491 s each on 8 vCPUs (AMD EPYC, Intel Xeon).", "DD-RSH-CAM band edges of the host in our DFT code (2 atoms): 7 s on 16 vCPUs (AMD EPYC).", "DD-RSH-CAM relaxation, with a search for lower states, in our DFT code, 4 runs (54 atoms): 22 to 39 s each on one H200.", "HSE06 single point, with a search for lower states, in our DFT code (54 atoms): 9 s on one H200.", "DD-RSH-CAM single point, with a search for lower states, in our DFT code (54 atoms): 10 s on one H200.", "HSE06 single point of a reference in our DFT code, 2 runs (2 to 4 atoms): 16 to 62 s each on 8 vCPUs (AMD EPYC).", "r²SCAN single point, with a search for lower states, in our DFT code, 4 runs (54 atoms): 35 to 179 s each on 8 vCPUs (AMD EPYC, Intel Xeon).", "r²SCAN single point of a reference in our DFT code, 2 runs (2 to 4 atoms): 4 to 9 s each on 8 vCPUs (AMD EPYC, Intel Xeon).", "G₀W₀ of the host in our DFT code (2 atoms): 7 s on 16 vCPUs (AMD EPYC).", "G₀W₀ of a doped supercell in our DFT code, 2 runs (54 atoms): 121 to 139 s each on 16 vCPUs (Intel Xeon)."]}